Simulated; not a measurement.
{"formula": "Nb6VCr", "space_group": "I4/mmm", "property": "relaxed structure and formation energy", "method": {"name": "r²SCAN", "program": "dft", "known_error": "On magnetic metals in our tests, it missed measured formation enthalpies by 0.08 eV per atom and volumes by 2% on average. Its competing phases and elements may have used any of our builds. Put on one zero, their energies agreed within 0.13 meV per atom in nine of ten, but about one magnetic run in fifty ended in another state."}, "notes": ["A learned potential took the relaxation's first steps, and DFT finished it. No distortion of lower symmetry was looked for, except any that an order of spins or orbitals brings, so the crystal may be unstable against one.", "The hull is built from a list of measured and predicted phases of these elements, in the same method. Most of those were relaxed by a learned potential and then loosely by DFT, which in a few left the potential's cell as it was.", "In our tests the cohesive energies of 22 transition metals missed by 0.4 eV per atom on average, and a compound carries its elements' errors in proportion.", "The states at the Fermi level are averaged over about 0.1 eV.", "A label such as Nb1 counts that element's sites, in the structure's order.", "The formation energy is relative to bcc Nb, bcc V and antiferromagnetic bcc Cr.", "Our list of phases has no other structure of this formula, so none was compared.", "r²SCAN puts the magnetic metals Cr, Fe and Co too low in energy beside many of their compounds, so one that has been made can seem unstable, most of all where that element is among its competing phases. In our tests, the formation energies of CoSb, Co₂P, Zr₂Co, HfCo₂, FeGe, FeSi and Cr₃Si lay about 0.1 to 0.2 eV per atom above measured ones, but those of Pt's alloys with Cr or Fe (CrPt₃, FePt, FePt₃ and Fe₃Pt) lay about as far below.", "r²SCAN can give a metal moments that are too large, or that the real one lacks, and can choose the wrong order."], "values": {"formation_energy_eV_per_atom": 0.077, "energy_above_hull_meV_per_atom": 89, "cohesive_energy_eV_per_atom": 5.77, "band_gap_eV": 0.0, "states_at_fermi_level_per_eV_per_atom": 1.12, "unenhanced_sommerfeld_coefficient_mJ_per_K2_per_mol_of_atoms": 2.64, "density_g_per_cm3": 8.12, "volume_Å3_per_atom": 16.89, "magnetic_order": "ferrimagnetic", "kind_of_order_is_decided_in_this_method": true, "net_moment_μB_per_formula_unit": 0.1, "dimensions_of_bonding": 3, "is_polar": false, "nearest_neighbours_Å": {"Nb–Cr": 2.77, "Nb–V": 2.77, "Nb–Nb": 2.83}, "neighbours": {"Nb1": "12 Nb (4 at 2.83, 4 at 2.84 and 4 at 3.25 Å), 1 V at 3.19 Å and 1 Cr at 3.19 Å", "Nb2": "2 V at 2.77 Å, 2 Cr at 2.77 Å and 10 Nb at 2.83 to 3.31 Å", "V": "10 Nb (8 at 2.77 and 2 at 3.19 Å) and 4 Cr at 3.25 Å", "Cr": "10 Nb (8 at 2.77 and 2 at 3.19 Å) and 4 V at 3.25 Å"}, "lowest_mixture_of_other_formulas": [{"formula": "Nb", "share_of_atoms": 0.667}, {"formula": "Nb2V3Cr", "space_group": "R-3m", "share_of_atoms": 0.25, "formation_energy_eV_per_atom": -0.051, "structure_is_from": "Alexandria"}, {"formula": "Cr", "share_of_atoms": 0.083}], "energy_above_that_mixture_meV_per_atom": 89}, "structure": {"cell": {"a": 4.602, "c": 12.761}, "sites": [["Nb", "4e", 0, 0, 0.2496], ["Nb", "8g", 0, 0.5, 0.1204], ["V", "2a", 0, 0, 0], ["Cr", "2b", 0, 0, 0.5]], "relaxed_in": "r²SCAN", "before_relaxation": {"source": "a calculated one from the Alexandria database", "space_group": "I4/mmm", "cell": {"a": 4.556, "c": 13.008}, "sites": [["Nb", "4e", 0, 0, 0.2492], ["Nb", "8g", 0, 0.5, 0.118], ["V", "2a", 0, 0, 0], ["Cr", "2b", 0, 0, 0.5]]}}, "run_times": {"relaxation_and_ground_state": ["The learned potential PET-OMat, first guess at the structure, which DFT may not use (8 atoms): 10 s on 4 vCPUs (AMD EPYC).", "r²SCAN single point, 20 runs: from 7 s (8 atoms, 243 k-points, light settings) to 49 s (8 atoms, 800 k-points, spin-polarised) on 4 vCPUs, summing to 8.8 min.", "r²SCAN single point, 6 runs (spin-polarised, light settings): from 11 s (16 atoms, 128 k-points) to 47 s (32 atoms, 64 k-points) on 16 vCPUs (AMD EPYC), summing to 2.7 min.", "r²SCAN relaxation, 8 runs (8 atoms, spin-polarised): from 12 s (243 k-points, 6 steps) to 23 s (800 k-points, 5 steps) on 16 vCPUs (AMD EPYC), summing to 2.4 min.", "r²SCAN single point with band energies (8 atoms, 800 k-points, bands at 153 k-points, spin-polarised): 17 s on 16 vCPUs (AMD EPYC).", "Together these used 2.0 vCPU-hours."]}}